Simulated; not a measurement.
{"formula": "KMo(SO4)2", "space_group": "P-3", "property": "band gap", "method": {"name": "HSE06, without phonons or spin–orbit coupling", "program": "dft", "known_error": "In our one test on a magnet of a 4d or 5d metal HSE06's gap was about 2 eV wider than the measured one, and in 44 magnetic insulators of 3d metals it missed by 0.7 eV on average."}, "notes": ["The least direct gap is taken within one spin.", "HSE06's band edges were sought on its k-mesh, at points where the ground state's bands lie at or near their edges, and where its own levels pointed to a narrower gap. So a place that symmetry doesn't fix is usually taken from those bands, and is only rough.", "Excitations within a partly filled d shell can absorb light far below this gap.", "An atomic sphere holds only a third to three quarters of a 4d or 5d ion's spin.", "Coordinates of k are in the reciprocal axes of the conventional cell.", "The remaining notes are on the crystal's structure and ground state.", "The gap in r²SCAN+U may be too narrow, but a U on Mo or W can also open a gap in a crystal that is really a metal.", "r²SCAN+U can choose the wrong magnetic order, or give one to a crystal that really has none."], "caution": "Some of these results are doubtful; see the notes after them.", "values": {"band_gap_eV": 3.96, "gap_type": "between opposite spins", "valence_top_at": "L", "conduction_bottom_at": "M", "least_direct_gap_eV": 4.79, "least_direct_gap_at": "near k = (0.24, 0.11, 0.4)", "sizes_of_the_largest_moments_within_atomic_spheres_μB": {"Mo": 1.79}}, "structure": {"cell": {"a": 4.876, "c": 8.154}, "sites": [["K", "1a", 0, 0, 0], ["Mo", "1b", 0, 0, 0.5], ["S", "2d", "1/3", "2/3", 0.2771], ["O", "2d", "1/3", "2/3", 0.0995], ["O", "6g", 0.0603, 0.3672, 0.3395]], "relaxed_in": "r²SCAN+U (U = 2.7 eV on Mo)", "starting_structure": "a calculated one from the Alexandria database"}, "ground_state": {"method": "r²SCAN+U", "program": "dft", "energy_above_hull_meV_per_atom": 0, "band_gap_eV": 4.35, "magnetic_order": "ferromagnetic", "kind_of_order_is_decided_in_this_method": false}, "notes_on_the_results": {"notes": ["The valence top is in the majority spin, and the conduction bottom in the other.", "HSE06 can hold up moments and open a false gap in a compound of a 4d or 5d metal that is really a metal, as many ruthenates and molybdates are.", "The remaining notes are on the crystal's structure and ground state.", "The magnetic order is undecided, since the lowest states are too close to rank with confidence."]}, "run_times": {"this_property": ["HSE06 single point with band energies (12 atoms, 36 k-points, bands at 5 k-points, spin-polarised): 15 s on 16 vCPUs (AMD EPYC).", "PBEsol+U single point (12 atoms, 18 k-points, spin-polarised): 7 s on 4 vCPUs (Intel Xeon).", "HSE06 single point (12 atoms, 36 k-points, spin-polarised): 13 s on 16 vCPUs (Intel Xeon).", "Together these used 7.9 vCPU-minutes."]}}